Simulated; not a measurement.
{"formula": "MgAg4Sn", "space_group": "Cmmm", "property": "orbital make-up of the electronic states", "method": {"name": "r²SCAN, with Löwdin's projections of the states", "program": "our DFT code", "known_error": "In our tests on 61 crystals, our DFT code and VASP agreed within 0.05 eV on a centre and 1 point on a share nine times in ten, but another choice of orbitals often changes a share by 10 to 60% of itself, and typically moves a centre by 0.1 eV, or by 0.3 for an early metal's d and 0.7 for a metal's p."}, "notes": ["Our DFT code projects the states on free atoms' orbitals, made orthogonal by Löwdin's method, and our own script averages over energy, so counts and shares are approximate.", "A shell's centre is the mean energy of the middle 80% of its filled states, over all its element's atoms, and its marks are the means around their 10% and 90% points. Its count includes its share of the bonds, so a formally empty shell has one too.", "Energies are from the Fermi level, and states are counted down to −12 eV, or −17 for Sn 5s and Sn 5p. A shell may have gaps between its marks, so its centre is a mean and needn't be a level. Weight in a distant band can pull a mark far out, and the centre too.", "Densities of states are of both spins, and are converged to about 5%, except beside narrow peaks and in dips. Those at the Fermi level are averaged over about 0.1 eV, so beside a steep edge they take in its tail.", "These states are calculated without spin–orbit coupling, which would split Sn 5p.", "The remaining notes are on the crystal's structure and ground state.", "r²SCAN puts grey tin, the reference for Sn, about 0.1 eV per atom too far below white tin, the metal (against the real difference in Mehl et al., arXiv:2010.07168). So a metal's formation energy can be about 0.1 eV too high for each Sn atom, as our fit to measured intermetallics also finds, with a wide scatter. That changes its energy above the hull only where elemental Sn is a competing phase."], "caution": "Some of these results are doubtful; see the notes after them.", "values": {"filled_shells": {"Ag 4d": {"electrons_per_atom": 9.9, "centre_eV": -5.12, "lower_mark_eV": -6.2, "upper_mark_eV": -4.0}, "Sn 5s": {"electrons_per_atom": 1.7, "centre_eV": -7.63, "lower_mark_eV": -9.6, "upper_mark_eV": -2.0}, "Sn 5p": {"electrons_per_atom": 3.6, "centre_eV": -3.25, "lower_mark_eV": -6.4, "upper_mark_eV": -0.6}}, "states_at_the_fermi_level_per_eV_per_atom": 0.26, "mean_states_per_eV_per_atom_in_ranges_from_the_fermi_level": {"−1.5 to 0 eV": 0.29, "−0.3 to 0 eV": 0.27, "0 to 0.3 eV": 0.25, "0 to 1.5 eV": 0.25}, "shares_at_the_fermi_level_percent": {"Sn 5p": 37, "Ag 4d": 11, "Sn 5s": 4, "the rest": 48}, "states_at_the_fermi_level_per_eV_per_atom_of_its_element": {"Ag 4d": 0.042, "Sn 5s": 0.065, "Sn 5p": 0.58}}, "structure": {"cell": {"a": 4.412, "b": 11.56, "c": 4.374}, "sites": [["Mg", "2a", 0, 0, 0], ["Ag", "4i", 0, 0.3293, 0], ["Ag", "4j", 0, 0.1678, 0.5], ["Sn", "2c", 0.5, 0, 0.5]], "relaxed_in": "r²SCAN", "starting_structure": "a calculated one from the Alexandria database"}, "ground_state": {"method": "r²SCAN", "program": "our DFT code", "energy_above_hull_meV_per_atom": 34, "magnetic_order": "none"}, "notes_on_the_results": {"notes": ["Within 1.5 eV of the Fermi level the density of states, per eV and atom and averaged over about 0.1 eV, is highest (0.33) at −1.35 eV. Within 1.5 eV of the Fermi level it is lowest (0.23) at +1.05 eV.", "The rest of the states lies in shells that aren't named, such as most elements' outer s, or in no orbital, as between the atoms. At the Fermi level it is so large that the named shells are a poor description. Most metals' empty p shells aren't projected on, so their neighbours' counts and shares take in part of that weight.", "The remaining notes are on the crystal's structure and ground state.", "The crystal's relaxation began in space group C2/m with 6 atoms in the primitive cell, and ended within 0.03 Å of the higher symmetry of space group Cmmm."]}, "run_times": {"this_property": ["Our DFT code, r²SCAN single point with density of states (6 atoms, 648 k-points, 3,840-point k-mesh for the density of states): 31 s on 16 vCPUs (Intel Xeon)."]}}